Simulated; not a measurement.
{"property": "formation energy and charge levels of a defect in a 2D semiconductor or insulator", "host": "monolayer ZrSe₂ (1T)", "formula": "ZrSe2", "defect": "an adatom of Co", "symbol": "Co_ad", "series": ["Adatoms on monolayer ZrSe₂, with what is put in changing", "Monolayers with Co as an adatom, with the host changing"], "method": "Plane-wave PAW DFT in our DFT code, on a free-standing monolayer that repeats only in its plane, with no symmetry and no vibrations. r²SCAN+rVV10 made 102 rough relaxations in a cell of 36 sites at one k-point, from different sites, remade bonds, random moves and net spins, and from the lowest neutral shapes among 120 relaxations in a learned potential. The search had no starts from the learned potential PET-MAD. In 3,051 other cases its starts gave a neutral form over 0.1 eV (4% of a typical gap) below the other first starts' in 1.0%, and such a form of another defect in 2.4%. That test covered only neutral states. r²SCAN+rVV10 relaxed the lowest few at each charge in the main cell of 108 sites at Γ, and HSE06, which has no dispersion here, relaxed the lowest few of those, and each charge's shape at the next. r²SCAN+rVV10 also tried HSE06's lowest. rev-vdW-DF2 relaxed only r²SCAN+rVV10's lowest, or failing that HSE06's. Each of these three functionals has its own lattice, which is held. Forces were brought under 0.025 eV/Å. The charges from −2 to +2 were tried. The screened hybrid is a single point on HSE06's structure. It is r²SCAN with a share of exact exchange that follows the sheet's calculated screening, from 7% at short range to 100% at long range. Spin–orbit coupling is only in the values that name it, which are single points with any moment along the normal. Each listed charge's lowest state in the main cell was tested by our DFT code's search for lower electronic states. A charged cell is corrected to a lone defect by our own form of the dielectric-slab correction (after Komsa and others, Phys. Rev. X 4, 031044), with r²SCAN+rVV10's static polarisabilities and the far atoms' potentials. VASP 6.6.1 repeated r²SCAN+rVV10's structures as single points.", "lab_check_and_known_error": "This kind missed its lab check for levels, sites and ionisation energies, and passed it for the type of doping. The levels were measured by tunnelling in Mo and W dichalcogenides on substrates, while these sheets are free, and are themselves uncertain by 0.1 to 0.35 eV. With spin–orbit shifts added, HSE06's one-electron levels missed 21 measured depths by 0.30 eV on average (14% of the gap, against a mark of 10%), mostly by being shallower, and ordered 87% of clearly different pairs rightly. Its charge transition levels missed 12 by 0.29 eV (15%), the screened hybrid's by 0.27 (14%), and both ordered only 55% rightly. HSE06 had the measured type of doping in 24 of 26 cases, and the site, shape or spin in 10 of 14, some of them measured on thicker crystals, and two hosts' ionisation energies missed by 3% on average. Before doubtful measurements were set aside those were 25 of 29, 10 of 15 and, for three hosts, 6%. No formation energy was checked against a measurement. In r²SCAN+rVV10, and mostly in Mo and W dichalcogenides, a cell about twice as large moved formation energies and levels by 0.02 eV on average (under 1% of the mean energy or gap), though a shallow carrier's can move by 0.2. In that functional VASP repeated 49 formation energies to 0.02 eV on average (0.7% of their mean size), and 99 levels to under 0.01 eV (0.3% of the gap). In 59 cases from across this kind, a search with three times the starts found an HSE06 state that was over 0.1 eV lower (4% of a typical gap) at 10 of 195 charges, by up to 0.85 eV, though at none in a Mo or W dichalcogenide.", "definitions": "A defect counts as named while its guests stay near their sites and no other atom leaves its own by most of a bond. Other defects of the same atoms, such as swaps, weren't searched in full. Charge transition levels are thermodynamic, between the lowest shapes and spins found at each charge, and include the weakly screened energy of charging a sheet in vacuum. Of the band gaps, only the screened hybrid's and G₀W₀'s have that energy too, so a level just beyond another method's edge (a negative depth) can be inside a free sheet's gap. The screened hybrid's depths can be a few tenths of an eV too large, as its gap is mostly wider than G₀W₀'s and lacks spin–orbit coupling. A substrate or a dielectric would narrow the gap, and make donors and acceptors shallower. A carrier spreads over the cell if its mean weight on the outer half of the atoms is over 60% of that on all. A charge that is only such a carrier isn't counted, and a method that doesn't hold a charge has no value for its levels. A defect that is positive at mid-gap acts as a donor, and one that is negative as an acceptor, while a neutral one may still be a deep trap. There two charges are given where a level lies within 0.1 eV, and a neutral defect's spread carrier counts as given up. The screening length is 2π times the in-plane polarisability. One-electron levels are Kohn–Sham eigenvalues above that method's valence band, aligned by the far atoms with no charge correction. They're among the ten bands on either side of the last filled one, less those that spread over the cell. Without spin or spin–orbit coupling each holds two electrons. HSE06's solid reservoirs have r²SCAN+rVV10's cells, which are scaled to its own minimum unless they hold layers, chains or molecules. In a limit that is rich in one of the host's elements, the monolayer sets the other's, and no further compound is considered. A method in which the monolayer is unstable against its elements has no such limits. Heights count from the bent sheet, and nearest atoms are in Å from the defect's middle, with z along the normal. Moments are Hirshfeld's. A small v is a vacancy.", "notes": ["The functionals differ over magnetic metals, and HSE06 suits them least, so formation energies from metallic Co are less sure, though the levels don't rest on that. In HSE06, r²SCAN+rVV10 and rev-vdW-DF2 that metal has 2.0, 1.7 and 1.6 μB, and a cohesion of 3.2, 4.9 and 5.2 eV an atom.", "In r²SCAN+rVV10 neutral Co_ad is metastable, since the same atoms are lower as another defect, which is described at the end. No barrier between them was calculated, and no other neutral value is of that form.", "Co_ad(0) has another spin within 0.05 eV in HSE06, so its spin is undecided.", "At the charge -1, HSE06 didn't hold a further electron at the defect, though a run held it with the same atoms as another defect.", "At the charge -2, HSE06 didn't hold a further electron at the defect.", "In the screened hybrid the charge +2 is stable over less than 0.15 eV, which is within the method's error."], "host_values": {"lattice_constants_Å": {"HSE06": [3.792], "r²SCAN+rVV10": [3.793], "rev-vdW-DF2": [3.777]}, "bonds_in_HSE06_Å": {"Zr–Se": [2.69]}, "band_gap_eV": {"HSE06": 1.21, "screened hybrid": 1.82, "r²SCAN+rVV10": 0.84, "rev-vdW-DF2": 0.46, "r²SCAN+rVV10 with spin–orbit coupling": 0.69, "G₀W₀ from r²SCAN, on HSE06's structure": 1.74}, "valence_band_from_the_vacuum_eV": {"HSE06": -6.18, "screened hybrid": -6.5, "r²SCAN+rVV10": -5.99, "rev-vdW-DF2": -5.76, "r²SCAN+rVV10 with spin–orbit coupling": -5.83}, "static_screening_length_in_r²SCAN+rVV10_Å": 169.1, "carriers_trapped_by_the_perfect_sheet": {"about": "In the same cells and methods, the sheet with no defect was searched for a pair of holes or of electrons that traps itself, from joined atoms and broken bonds, and in HSE06 for a single carrier, from a few distortions. A positive depth means that they are lower trapped than in the band, and a negative one that the state is metastable. No barrier to trapping was calculated, and none of this was checked against a measurement.", "states": [{"carriers": "two holes", "structure_in_HSE06": "Of the host's atoms, these have drawn together: Se–Se from 3.79 to 2.39 Å. Of the host's atoms, these have drawn apart: Se–Zr from 2.69 to 3.69 Å (×2). The sheet bends by 0.3 Å across the cell.", "transition": "(+2/0)", "above_the_valence_band_eV": {"HSE06": -0.48, "screened hybrid": -0.25, "r²SCAN+rVV10": -0.73}}]}, "formation_energy_eV_per_formula_unit": {"HSE06": -4.71, "r²SCAN+rVV10": -4.49, "rev-vdW-DF2": -3.9}}, "formation_energy_when_neutral_eV": {"caution": "Some of these results are doubtful; see the notes after them.", "from hcp Co": {"HSE06": 0.57, "r²SCAN+rVV10": 1.14, "rev-vdW-DF2": 1.16, "r²SCAN+rVV10 in VASP": 1.19}, "notes_on_the_results": {"caution": ["A carrier spreads over the cell, so this value depends on the cell's size. In r²SCAN+rVV10 it moves by +0.10 eV from Γ to the zone's boundary. At the charge 0 the same atoms were 0.2 eV lower as another defect, in r²SCAN+rVV10, which isn't counted."]}}, "energy_released_as_the_free_neutral_atom_joins_the_sheet_eV": {"HSE06": 2.66, "r²SCAN+rVV10": 3.76, "rev-vdW-DF2": 4.01}, "charge_with_the_Fermi_level_at_mid_gap": {"HSE06": "+1", "screened hybrid": "+1", "r²SCAN+rVV10": "+1", "rev-vdW-DF2": "+1"}, "charges_stable_within_the_gap": {"HSE06": [1, 0], "screened hybrid": [2, 1, 0]}, "charge_transition_levels": [{"transition": "(+2/+1)", "caution": "Some of these results are doubtful; see the notes after them.", "from_the_vacuum_eV": {"HSE06": -6.34, "screened hybrid": -6.37, "r²SCAN+rVV10": -6.2, "rev-vdW-DF2": -5.97, "r²SCAN+rVV10 with spin–orbit coupling": -6.17, "r²SCAN+rVV10 in VASP": -6.19}, "above_the_valence_band_eV": {"HSE06": -0.16, "screened hybrid": 0.13, "r²SCAN+rVV10": -0.21, "rev-vdW-DF2": -0.21, "r²SCAN+rVV10 with spin–orbit coupling": -0.34}, "below_the_conduction_band_eV": {"HSE06": 1.37, "screened hybrid": 1.69, "r²SCAN+rVV10": 1.05, "rev-vdW-DF2": 0.67, "r²SCAN+rVV10 with spin–orbit coupling": 1.03}, "notes_on_the_results": {"caution": ["The defect overlaps its images, so this value depends on the cell's size. In r²SCAN+rVV10 it moves by -0.15 eV from Γ to the zone's boundary."]}}, {"transition": "(+1/0)", "caution": "Some of these results are doubtful; see the notes after them.", "from_the_vacuum_eV": {"HSE06": -5.19, "screened hybrid": -5.23, "r²SCAN+rVV10": -5.33, "rev-vdW-DF2": -5.46, "r²SCAN+rVV10 with spin–orbit coupling": -5.33, "r²SCAN+rVV10 in VASP": -5.33}, "above_the_valence_band_eV": {"HSE06": 0.98, "screened hybrid": 1.27, "r²SCAN+rVV10": 0.66, "rev-vdW-DF2": 0.3, "r²SCAN+rVV10 with spin–orbit coupling": 0.5}, "below_the_conduction_band_eV": {"HSE06": 0.22, "screened hybrid": 0.55, "r²SCAN+rVV10": 0.19, "rev-vdW-DF2": 0.16, "r²SCAN+rVV10 with spin–orbit coupling": 0.19}, "notes_on_the_results": {"caution": ["A carrier spreads over the cell, so this is a shallow, band-like level whose depth is mostly set by the cell's size, above all in the screened hybrid. In r²SCAN+rVV10 it moves by +0.06 eV from Γ to the zone's boundary. At the charge 0 the same atoms were 0.2 eV lower as another defect, in r²SCAN+rVV10, which isn't counted."]}}], "agreement_of_the_methods": "HSE06, r²SCAN+rVV10 and rev-vdW-DF2 agree on the sign of the formation energy from the elements, and span 0.59 eV, or 51% of the largest. HSE06, screened hybrid, r²SCAN+rVV10 and rev-vdW-DF2 agree on its charge at mid-gap. From the vacuum, the 4 functionals' (+2/+1) levels span 0.40 eV, or 33% of HSE06's gap. From the vacuum, the 4 functionals' (+1/0) levels span 0.27 eV, or 22% of HSE06's gap.", "states": [{"charge": 2, "method": "HSE06", "net_spin_μB": 3, "structure": "One Co lies 0.02 Å beyond the sheet's outer plane of atoms, in line with a site of Se on the sheet's far side along the normal, with 4 Se at 2.32 (×3) and 2.87 Å and 3 Zr at 2.92 Å.", "largest_moments_μB": ["Co 2.35", "Se 0.10", "Se 0.10", "Se 0.10", "Se 0.08"], "Bader_charges_e": ["Co +0.63"], "one_electron_levels_in_the_gap_eV": {"HSE06": ["1.12 (×2): down, empty, 48% on Zr, 35% on Se, 17% on Co"], "r²SCAN+rVV10 with spin–orbit coupling": ["0.34: empty", "0.39: empty"]}, "charge_correction_eV": 1.66, "nearest_atoms": ["Co 0.00 0.00 1.63", "Se 2.00 1.16 1.69", "Se 0.00 -2.32 1.69", "Se -2.01 1.16 1.68", "Se 0.00 0.00 -1.24", "Zr 0.00 2.40 -0.03", "Zr 2.08 -1.20 -0.03", "Zr -2.08 -1.20 -0.03"]}, {"charge": 1, "method": "HSE06", "net_spin_μB": 2, "structure": "One Co lies 0.51 Å beyond the sheet's outer plane of atoms, in line with a site of Se on the sheet's far side along the normal, with 3 Se at 2.36 Å and 3 Zr at 3.00 Å.", "largest_moments_μB": ["Co 1.97"], "Bader_charges_e": ["Co +0.48"], "one_electron_levels_in_the_gap_eV": {"HSE06": [], "r²SCAN+rVV10 with spin–orbit coupling": []}, "charge_correction_eV": 0.45, "nearest_atoms": ["Co 0.00 0.00 2.15", "Se -2.00 1.16 1.70", "Se 0.00 -2.32 1.70", "Se 2.01 1.16 1.70", "Zr 0.00 2.20 0.12", "Zr -1.91 -1.10 0.12", "Zr 1.91 -1.10 0.12", "Se 0.00 0.00 -1.42"], "next_states_found": [{"higher_by_eV": {"HSE06": 0.2}, "net_spin_μB": 2, "structure": "One Co lies 1.42 Å from the sheet's middle plane, in line with a site of Se on the sheet's far side along the normal, with 4 Se at 2.32, 2.34, 2.37 and 2.72 Å and 3 Zr at 2.75 (×2) and 2.78 Å."}]}, {"charge": 0, "method": "HSE06", "net_spin_μB": 3, "structure": "One Co lies 0.47 Å beyond the sheet's outer plane of atoms, in line with a site of Se on the sheet's far side along the normal, with 3 Se at 2.35 Å and 3 Zr at 2.97 Å.", "largest_moments_μB": ["Co 1.97", "Zr 0.05", "Zr 0.05", "Zr 0.05"], "Bader_charges_e": ["Co +0.45"], "electrons_spread_over_the_cell": 1, "one_electron_levels_in_the_gap_eV": {"HSE06": [], "r²SCAN+rVV10 with spin–orbit coupling": []}, "nearest_atoms": ["Co 0.00 0.00 2.10", "Se 2.01 1.16 1.70", "Se 0.00 -2.32 1.70", "Se -2.01 1.16 1.70", "Zr 1.90 -1.10 0.10", "Zr 0.00 2.20 0.10", "Zr -1.91 -1.10 0.10", "Se 0.00 0.00 -1.46"], "next_states_found": [{"higher_by_eV": {"HSE06": 0.01}, "net_spin_μB": 1, "structure": "One Co lies 0.46 Å beyond the sheet's outer plane of atoms, in line with a site of Se on the sheet's far side along the normal, with 3 Se at 2.36 Å and 3 Zr at 2.96 Å. Its moments are opposed (a broken-symmetry state), so this isn't a true gap between multiplets."}]}], "lowest_neutral_shapes_of_the_search": [{"method": "r²SCAN+rVV10, roughly, in the small cell", "above_the_lowest_eV": 0.0, "net_spin_μB": 1, "structure": "One Co lies 0.28 Å beyond the sheet's outer plane of atoms, in line with a site of Se on the sheet's far side along the normal, with 3 Se at 2.29 (×2) and 2.31 Å and 3 Zr at 2.83 (×2) and 2.84 Å."}, {"method": "r²SCAN+rVV10, roughly, in the small cell", "above_the_lowest_eV": 0.49, "net_spin_μB": 1, "structure": "One Co lies 0.72 Å beyond the sheet's outer plane of atoms, in line with a site of Zr along the normal, with 3 Se at 2.34 Å and 1 Zr at 2.48 Å."}], "the_same_neutral_atoms_as_another_defect": {"lower_by_eV": {"HSE06": -0.11, "r²SCAN+rVV10": 0.17}, "method": "HSE06", "net_spin_μB": 1, "structure": "One Co lies 1.26 Å from the sheet's middle plane, in line with a site of Se on the sheet's far side along the normal, with 4 Se at 2.33 (×3) and 2.61 Å and 3 Zr at 2.67 Å."}, "run_times": ["r²SCAN+rVV10 single point in our DFT code (36 atoms): 15 s on 4 vCPUs (AMD EPYC).", "r²SCAN+rVV10 rough relaxations of the search, up to eight in turn, in our DFT code, 19 runs (37 atoms): 184 to 3,447 s each on 4 vCPUs (AMD EPYC 9755).", "relaxations with a learned potential, and not DFT (37 atoms): 10 s on one shared H100.", "r²SCAN+rVV10 single point in our DFT code, 5 runs (108 to 109 atoms): 99 to 383 s each on 16 vCPUs (AMD EPYC, AMD EPYC 9755).", "r²SCAN+rVV10 relaxation in our DFT code, 14 runs (109 atoms): 575 to 1,713 s each on 16 vCPUs (AMD EPYC 9755).", "HSE06 single point in our DFT code (108 atoms): 16 s on one H200.", "HSE06 relaxation in our DFT code, 13 runs (109 atoms): 26 to 66 s each on one H100.", "r²SCAN+rVV10 search for a lower electronic state in our DFT code, 4 runs (109 atoms): 1,105 to 1,522 s each on 16 vCPUs (AMD EPYC 9755).", "HSE06 search for a lower electronic state in our DFT code, 4 runs (109 atoms): 53 to 77 s each on one H100.", "screened hybrid single point in our DFT code (108 atoms): 40 s on one H200.", "screened hybrid single point with a search for a lower electronic state in our DFT code, 3 runs (109 atoms): 195 to 242 s each on one H100.", "rev-vdW-DF2 single point in our DFT code (108 atoms): 57 s on 16 vCPUs (AMD EPYC).", "rev-vdW-DF2 relaxation with a search for a lower electronic state in our DFT code, 3 runs (109 atoms): 344 to 560 s each on 16 vCPUs (AMD EPYC 9755, Intel Xeon 6975P-C).", "r²SCAN+rVV10 spin–orbit single point in our DFT code (108 atoms): 14 s on one H200.", "r²SCAN+rVV10 spin–orbit single point with a search for a lower electronic state in our DFT code, 3 runs (109 atoms): 52 to 68 s each on one H100."]}